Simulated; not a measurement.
{"formula": "Ti2Fe2Co2InAl", "space_group": "P-4m2", "property": "optical response and colour of a metal", "method": {"name": "r²SCAN", "program": "dft", "known_error": "In our tests on 21 metals, its reflectance near 633 nm missed the measured one by 4 percentage points in the median, but by 19 to 28 in copper, TiN and AuAl₂, and in an earlier test by 38 in VN."}, "notes": ["The spectrum is that of independent particles, without local fields or spin–orbit coupling. The free electrons' damping isn't calculated, but taken as 0.1 eV. The transitions between bands are smeared by 0.1 eV, and their lifetimes, which would smooth peaks and dips, are left out.", "A reflectance is a flat surface's at normal incidence, and the colour is that of its mirror reflection in daylight. They and ε are means over polarisations. The film is free-standing and has that mean ε, and the sunlight is AM1.5G. The sphere is far smaller than the wavelength, and a value for a range is a mean over photon energy. The dip is the lowest clear local minimum from 390 to 750 nm, and its place is only rough.", "These are the figures of the magnetic order that is given, and can change much with that order. The plasma energy and colour can be far off if the moments are false.", "The lowest plasmon is taken as the first energy at which ε₁ rises through zero with an ε₂ under 2, or under 5 if that zero is sharp. The strongest peak of energy loss can lie far higher. Over 8 eV ε₁ often grazes zero, so the plasmon can be many eV wide, and another zero could have counted. Its energy hasn't been tested against measurement.", "The remaining notes are on the crystal's structure and ground state.", "r²SCAN puts the magnetic metals Cr, Fe and Co too low in energy beside many of their compounds, so one that has been made can seem unstable, most of all where that element is among its competing phases.", "r²SCAN can give a metal moments that are too large, or that the real one lacks, and can choose the wrong order."], "values": {"unscreened_plasma_energy_of_free_electrons_eV": 2.17, "least_unscreened_plasma_energy_over_polarisations_eV": 1.3, "polarisation_of_plasmon_and_onset": "across c", "lowest_plasmon_eV": 15.33, "interband_onset_eV": null, "reflectance_percent": {"450 nm": 54, "550 nm": 49, "633 nm": 45, "650 nm": 44}, "permittivity_at_633_nm": {"ε1": 11, "ε2": 17}, "dip_in_reflectance": {"wavelength_nm": 650, "reflectance_percent": 44}, "interband_ε2": {"0.5 eV": 92, "0.75 eV": 49, "1 eV": 35, "1.25 eV": 26, "1.5 eV": 18, "2 eV": 17, "3 eV": 20, "5 eV": 8.2}, "colour_CIELAB": {"L*": 75, "a*": -1, "b*": -5, "C*": 5}, "sunlight_absorbed_by_an_opaque_piece_percent": 45, "daylight_through_a_10_nm_film_percent": 21, "width_of_hyperbolic_range_eV": 0.0, "absorption_of_a_small_sphere_in_water_um2_per_um3": {"400 to 700 nm": 10, "700 to 1350 nm": 5.6}, "mean_interband_ε2_from_800_to_2500_nm": 39}, "structure": {"cell": {"a": 4.275, "c": 5.888}, "sites": [["Ti", "1a", 0, 0, 0], ["Ti", "1c", 0.5, 0.5, 0.5], ["Fe", "2g", 0, 0.5, 0.2616], ["Co", "2g", 0, 0.5, 0.735], ["In", "1b", 0.5, 0.5, 0], ["Al", "1d", 0, 0, 0.5]], "relaxed_in": "r²SCAN", "starting_structure": "a calculated one from the Open Quantum Materials Database"}, "ground_state": {"method": "r²SCAN", "program": "dft", "energy_above_hull_meV_per_atom": 140, "magnetic_order": "antiferromagnetic"}, "notes_on_the_results": {"notes": ["The free electrons' plasma energy is 2.17 eV (2.5 across c and 1.3 along c). The plasmon is given for light polarised across c, where the crystal conducts best. That polarisation's ε₁ first rises through zero at 0.19 eV, but with an ε₂ of 150 that is too damped to count as a plasmon. The lowest zero that is sharp, or has little loss, is the plasmon at 15.33 eV.", "Up to 8 eV, the mean ε₂ of the transitions between bands has a local peak of 23 at 2.5 eV. For light polarised across c, the ε₂ of the transitions between bands is already over 1 at 0.3 eV, the lowest energy that is looked at, so no onset is given. A clear window, in which it stays under 1 just above the plasmon, is looked for only where the plasmon lies under 5 eV.", "At 633 nm, by axis, ε is 6.3 + 13i across c and 21 + 24i along c. Depending on the polarisation, it reflects 40% across c and 53% along c, a contrast of 12 points by the unrounded values.", "Between 0.5 and 5 eV, a small sphere of it in water absorbs with its most prominent peak at 1.80 eV, where its cross-section for each volume is 9.8 μm² per μm³ and ε is 1.7 + 13i for the polarisation that absorbs most. By 5 eV that cross-section has risen further, to 65. The sphere's plasmon needs ε₁ near −3.5 and a small ε₂.", "From 0.51 eV to 1.71 eV, ε₁ is negative for one polarisation and positive for another, and that is the widest of several such stretches. But to count as hyperbolic it has to be larger in size than ε₂ in both, and no such range is 0.05 eV wide. Within that stretch it comes nearest at 1.00 eV, where ε is −13 + 39i across c and 17 + 27i along c."]}, "run_times": {"this_property": ["r²SCAN single point with independent-particle optics (8 atoms, 864 k-points, 119 bands, k·p interpolation between the k-points, spin-polarised): 95 s on 16 vCPUs (AMD EPYC)."]}}